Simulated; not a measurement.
{"formula": "V2Ru3Si2", "space_group": "R3m", "property": "relaxed structure and formation energy", "method": {"name": "r²SCAN", "program": "dft", "known_error": "On alloys and other crystals with few anions or none in our tests, it missed measured formation enthalpies by 0.05 eV per atom and volumes by 1.5% on average. Its competing phases and elements may have used any of our builds. Put on one zero, their energies agreed within 0.13 meV per atom in nine of ten, but about one magnetic run in fifty ended in another state."}, "notes": ["A learned potential took the relaxation's first steps, and DFT finished it. No distortion of lower symmetry was looked for, except any that an order of spins or orbitals brings, so the crystal may be unstable against one.", "The hull is built from a list of measured and predicted phases of these elements, in the same method. Most of those were relaxed by a learned potential and then loosely by DFT, which in a few left the potential's cell as it was.", "In our tests the cohesive energies of 22 transition metals missed by 0.4 eV per atom on average, and a compound carries its elements' errors in proportion.", "A label such as V1 counts that element's sites, in the structure's order.", "The formation energy is relative to bcc V, hcp Ru and diamond Si.", "Our list of phases has no other structure of this formula, so none was compared."], "caution": "Some of these results are doubtful; see the notes after them.", "values": {"formation_energy_eV_per_atom": -0.594, "energy_above_hull_meV_per_atom": 49, "cohesive_energy_eV_per_atom": 5.96, "band_gap_eV": 0.0, "states_at_fermi_level_per_eV_per_atom": 0.03, "unenhanced_sommerfeld_coefficient_mJ_per_K2_per_mol_of_atoms": 0.07, "density_g_per_cm3": 7.89, "volume_Å3_per_atom": 13.87, "magnetic_order": "none", "dimensions_of_bonding": 3, "is_polar": true, "nearest_neighbours_Å": {"V–Ru": 2.39, "Ru–Si": 2.43}, "neighbours": {"V1": "5 Ru (1 at 2.39, 3 at 2.56 and 1 at 2.61 Å) and 6 Si (3 at 2.79 and 3 at 2.88 Å)", "V2": "7 Ru (3 at 2.47, 3 at 2.55 and 1 at 2.60 Å) and 3 Si at 2.88 Å", "Ru1": "4 V (1 at 2.39 and 3 at 2.47 Å), 4 Si (3 at 2.54 and 1 at 2.63 Å) and 3 Ru at 2.89 Å", "Ru2": "4 Si (1 at 2.43 and 3 at 2.46 Å), 4 V (3 at 2.56 and 1 at 2.60 Å) and 3 Ru at 2.88 Å", "Ru3": "4 V (3 at 2.55 and 1 at 2.61 Å), 4 Si (3 at 2.56 and 1 at 2.59 Å) and 6 Ru (3 at 2.88 and 3 at 2.89 Å)", "Si1": "7 Ru (3 at 2.46, 3 at 2.56 and 1 at 2.63 Å) and 3 V at 2.88 Å", "Si2": "5 Ru (1 at 2.43, 3 at 2.54 and 1 at 2.59 Å) and 6 V (3 at 2.79 and 3 at 2.88 Å)"}, "shortest_distances_of_other_pairs_Å": {"V–V": 3.9, "Si–Si": 3.9}, "lowest_mixture_of_other_formulas": [{"formula": "Ru2VSi", "space_group": "Fm-3m", "share_of_atoms": 0.667, "formation_energy_eV_per_atom": -0.643, "structure_is_from": "the Materials Project"}, {"formula": "V5RuSi2", "space_group": "P-4m2", "share_of_atoms": 0.191, "formation_energy_eV_per_atom": -0.633, "structure_is_by_analogy": true}, {"formula": "RuSi", "space_group": "P2_13", "share_of_atoms": 0.143, "formation_energy_eV_per_atom": -0.66, "structure_is_from": "the Materials Project"}], "energy_above_that_mixture_meV_per_atom": 49}, "structure": {"cell": {"a": 4.103, "c": 19.985}, "sites": [["V", "3a", 0, 0, 0], ["V", "3a", 0, 0, 0.4884], ["Ru", "3a", 0, 0, 0.1198], ["Ru", "3a", 0, 0, 0.6185], ["Ru", "3a", 0, 0, 0.8696], ["Si", "3a", 0, 0, 0.2515], ["Si", "3a", 0, 0, 0.74]], "relaxed_in": "r²SCAN", "before_relaxation": {"source": "a calculated one from the Open Quantum Materials Database", "space_group": "R3m", "cell": {"a": 4.121, "c": 20.108}, "sites": [["V", "3a", 0, 0, 0], ["V", "3a", 0, 0, 0.4874], ["Ru", "3a", 0, 0, 0.1189], ["Ru", "3a", 0, 0, 0.618], ["Ru", "3a", 0, 0, 0.869], ["Si", "3a", 0, 0, 0.2513], ["Si", "3a", 0, 0, 0.7391]]}}, "notes_on_the_results": {"notes": ["The states at the Fermi level are averaged over about 0.1 eV. Its bands overlap so little that this average may be what gives it most of them, so they and the Sommerfeld coefficient are only rough.", "No lower state came from starting with parallel spins.", "Any gap is under 0.05 eV, as the valence and conduction bands touch or nearly do. They are at most 0.03 eV apart.", "Its bands, in r²SCAN, touch or overlap only slightly, and that functional can close a real gap."]}, "run_times": {"relaxation_and_ground_state": ["The learned potential PET-OMat, first guess at the structure, which DFT may not use (7 atoms): 8 s on 4 vCPUs (AMD EPYC).", "r²SCAN single point, 5 runs (7 atoms): from 8 s (500 k-points, light settings) to 15 s (500 k-points, spin-polarised, light settings) on 4 vCPUs, summing to 58 s.", "r²SCAN relaxation (7 atoms, 500 k-points, 6 steps): 19 s on 4 vCPUs (Intel Xeon).", "r²SCAN single point with band energies, 2 runs (7 atoms, 500 k-points): 12 s (bands at 8 k-points) and 22 s (bands at 213 k-points) on 4 vCPUs.", "r²SCAN single point with band energies (7 atoms, 500 k-points, bands at 836 k-points): 12 s on 16 vCPUs (AMD EPYC).", "Together these used 11 vCPU-minutes."]}}